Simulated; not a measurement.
{"material": "amorphous Sn₀.₆Nb₀.₄O₁.₃₄N₀.₅₇ on Si", "family": "amorphous insulators on silicon, germanium and other cubic channels", "design": {"channel": "Si", "host": "Sn", "guest": "Nb", "share": 0.4, "nitrogen": 0.3}, "what": "one cell of amorphous Sn₀.₆Nb₀.₄O₁.₃₄N₀.₅₇", "formula": "Nb15Sn22N21O50", "method": "Quenched from the melt with the learned potential PET-MAD, which also gave the vibrations, and relaxed with its cell in r²SCAN (our DFT code). The gap with vibrations is from one snapshot, so its difference from the gap at rest is noisy. A gap is at Γ. It passes over one filled level for every 20 anions, and up to as many empty ones that are spread over fewer than ten atoms. The optical permittivity is from r²SCAN in VASP.", "check_against_measurements": {"summary": "This method failed its check, against internal photoemission from one group on 12 channels and photoemission from seven groups on silicon. Between channels, a change in the insulator's conduction edge over the channel's valence edge was 0.68 eV off (root mean square), where 0.5 was allowed and predicting no change gives 0.70. A change of insulator was 0.69 eV off for electrons, against 0.64, and 0.87 for holes, against 0.92. Without silica, both were about twice as far off as predicting no change. Against internal photoemission, the conduction edges of insulators other than silica lay 0.5 eV too low on silicon, on average, and 0.5 eV too high on germanium. Barriers for holes were 0.7 eV too high on average, and Al₂O₃'s and HfO₂'s on silicon 0.9 to 2.3 eV too high. Nine of the alloy channels weren't compared, SiGe among them. The channel's gap, which the barrier for electrons subtracts, is unchecked, as are the density, the permittivity and the bonds.", "properties": {}}, "caveats": ["By our own rule, a cell is partly crystallised if its cations' strongest Bragg peak is over half a perfect crystal's. Glassy ones have 0.15 to 0.4 of it, and some lie between.", "The hybrid's gaps of these glasses can miss those of real films by about 2 eV either way. Silica's is 9.9 eV against a measured 8.9 (Afanas'ev and Stesmans, 2000)."], "quench_ps": 13.8, "partly_crystallised": false, "density_g_cm3": 4.809, "optical_permittivity_zz": 4.774, "gap_ev": {"r2scan": 2.03, "hse06": 2.746, "dielectric_dependent_pbe0": 3.176, "dielectric_dependent_pbe0_with_vibrations": 3.099}, "cations": {"Nb": {"anions_around": 5.4, "median_bond_angstrom": 1.98}, "Sn": {"anions_around": 4.636, "median_bond_angstrom": 2.092}}, "largest_force_left_ev_angstrom": 0.059, "structure_from_learned_potential": {"lattice_angstrom": [[12.112, 0.0, 0.0], [0.0, 12.112, 0.0], [0.0, 0.0, 12.112]], "sites_fractional": [["N", 0.021, 0.2816, 0.6807], ["O", 0.9925, 0.6864, 0.194], ["O", 0.0817, 0.0558, 0.5885], ["O", 0.5557, 0.2195, 0.7626], ["N", 0.9557, 0.116, 0.83], ["O", 0.6197, 0.3471, 0.1772], ["Sn", 0.0617, 0.2592, 0.8582], ["Sn", 0.7863, 0.6652, 0.758], ["Sn", 0.9409, 0.8482, 0.6564], ["O", 0.4785, 0.5074, 0.4946], ["Sn", 0.5331, 0.6387, 0.7747], ["O", 0.341, 0.4413, 0.1034], ["N", 0.1677, 0.122, 0.7902], ["Sn", 0.3718, 0.5959, 0.3628], ["Sn", 0.4402, 0.0924, 0.7489], ["O", 0.9751, 0.0528, 0.063], ["Nb", 0.2713, 0.7125, 0.8532], ["O", 0.9343, 0.3753, 0.8706], ["N", 0.0152, 0.8477, 0.0162], ["O", 0.3607, 0.3136, 0.8259], ["Nb", 0.8304, 0.3654, 0.7352], ["Nb", 0.1095, 0.372, 0.5942], ["Sn", 0.2699, 0.1165, 0.0274], ["O", 0.2145, 0.6503, 0.4537], ["N", 0.6566, 0.8245, 0.1721], ["N", 0.1317, 0.2312, 0.0126], ["Sn", 0.4552, 0.359, 0.4103], ["O", 0.1619, 0.2667, 0.478], ["O", 0.0422, 0.0787, 0.2691], ["N", 0.2696, 0.0392, 0.3983], ["Nb", 0.5445, 0.8345, 0.3077], ["N", 0.6449, 0.6509, 0.6513], ["O", 0.0303, 0.422, 0.4456], ["N", 0.2691, 0.6554, 0.2272], ["Sn", 0.6652, 0.9055, 0.8269], ["N", 0.4692, 0.4858, 0.7738], ["Nb", 0.502, 0.4445, 0.1222], ["N", 0.2129, 0.0557, 0.8526], ["O", 0.5673, 0.9601, 0.4061], ["Nb", 0.7993, 0.2686, 0.4962], ["N", 0.9247, 0.182, 0.4889], ["O", 0.1234, 0.2709, 0.2571], ["O", 0.1139, 0.661, 0.7876], ["Sn", 0.7644, 0.9764, 0.1527], ["Sn", 0.2357, 0.5632, 0.0776], ["Nb", 0.1446, 0.3939, 0.3417], ["Nb", 0.8362, 0.6634, 0.2668], ["N", 0.5567, 0.5755, 0.0791], ["O", 0.2277, 0.8433, 0.7996], ["O", 0.0594, 0.5332, 0.6092], ["Sn", 0.6522, 0.7035, 0.0424], ["N", 0.8244, 0.4137, 0.5771], ["Sn", 0.9022, 0.5553, 0.5197], ["Sn", 0.021, 0.5321, 0.8455], ["O", 0.9659, 0.6496, 0.3941], ["O", 0.2583, 0.7309, 0.0173], ["O", 0.6693, 0.1748, 0.4865], ["O", 0.8888, 0.8917, 0.2277], ["O", 0.1405, 0.8354, 0.273], ["O", 0.2584, 0.4041, 0.633], ["O", 0.8147, 0.7088, 0.0902], ["O", 0.0777, 0.5776, 0.009], ["Sn", 0.2789, 0.8239, 0.163], ["Nb", 0.5413, 0.3521, 0.8348], ["O", 0.7811, 0.333, 0.3597], ["O", 0.8906, 0.6974, 0.6156], ["O", 0.8735, 0.9889, 0.6116], ["O", 0.8819, 0.5275, 0.7403], ["O", 0.6944, 0.3986, 0.8058], ["Sn", 0.0735, 0.1285, 0.4329], ["O", 0.7989, 0.9499, 0.9534], ["Nb", 0.3098, 0.4475, 0.7804], ["Sn", 0.7763, 0.3703, 0.203], ["N", 0.8, 0.2207, 0.6718], ["O", 0.8074, 0.8323, 0.7592], ["O", 0.2002, 0.9676, 0.1118], ["O", 0.6273, 0.9813, 0.6529], ["O", 0.4727, 0.4788, 0.2824], ["O", 0.9081, 0.6566, 0.8949], ["O", 0.1388, 0.4153, 0.8106], ["Sn", 0.1634, 0.6658, 0.618], ["O", 0.4236, 0.7398, 0.8403], ["N", 0.4945, 0.7094, 0.4008], ["Nb", 0.9455, 0.9797, 0.9197], ["N", 0.8154, 0.5285, 0.2135], ["Sn", 0.1141, 0.6705, 0.3137], ["O", 0.4564, 0.1188, 0.5772], ["O", 0.29, 0.4376, 0.3851], ["O", 0.0189, 0.9109, 0.7913], ["O", 0.8773, 0.2637, 0.1371], ["O", 0.1124, 0.5053, 0.2442], ["Sn", 0.04, 0.9315, 0.1749], ["Nb", 0.5839, 0.0542, 0.53], ["Sn", 0.0254, 0.1997, 0.1385], ["Nb", 0.1756, 0.9697, 0.704], ["O", 0.3006, 0.6253, 0.7011], ["Nb", 0.9277, 0.1268, 0.6641], ["N", 0.6942, 0.7585, 0.2627], ["O", 0.1023, 0.8237, 0.6056], ["O", 0.5267, 0.3478, 0.9836], ["N", 0.6594, 0.7034, 0.8732], ["O", 0.7608, 0.6094, 0.4263], ["O", 0.305, 0.9759, 0.642], ["Nb", 0.9649, 0.7058, 0.0352], ["O", 0.2817, 0.5479, 0.9088], ["Sn", 0.6066, 0.6173, 0.4925], ["N", 0.3111, 0.9618, 0.4195], ["N", 0.426, 0.8614, 0.2198]]}, "structure_after_r2scan": {"lattice_angstrom": [[11.844, 0.347, -0.079], [0.347, 12.33, -0.031], [-0.079, -0.031, 12.066]], "sites_fractional": [["N", 0.0279, 0.2872, 0.687], ["O", 0.9842, 0.6848, 0.1949], ["O", 0.0753, 0.0349, 0.6058], ["O", 0.57, 0.211, 0.7757], ["N", 0.9568, 0.1258, 0.8244], ["O", 0.6213, 0.3517, 0.1907], ["Sn", 0.0667, 0.2557, 0.8621], ["Sn", 0.7794, 0.6584, 0.7622], ["Sn", 0.9297, 0.8448, 0.6656], ["O", 0.4718, 0.523, 0.5061], ["Sn", 0.5239, 0.6209, 0.776], ["O", 0.3377, 0.4365, 0.1214], ["N", 0.1825, 0.1064, 0.7916], ["Sn", 0.3668, 0.5986, 0.3718], ["Sn", 0.4542, 0.1027, 0.7279], ["O", 0.9478, 0.0603, 0.0557], ["Nb", 0.2668, 0.6998, 0.8667], ["O", 0.9341, 0.3764, 0.8711], ["N", 0.9771, 0.8521, 0.019], ["O", 0.3699, 0.3048, 0.845], ["Nb", 0.8442, 0.3601, 0.7209], ["Nb", 0.1099, 0.3657, 0.5846], ["Sn", 0.2695, 0.0909, 0.0342], ["O", 0.2121, 0.652, 0.4599], ["N", 0.6411, 0.8232, 0.1754], ["N", 0.1333, 0.2064, 0.0134], ["Sn", 0.4687, 0.3722, 0.4256], ["O", 0.1755, 0.2718, 0.4759], ["O", 0.0248, 0.0806, 0.2554], ["N", 0.3974, 0.1808, 0.2699], ["Nb", 0.5301, 0.8369, 0.3134], ["N", 0.6337, 0.6571, 0.6557], ["O", 0.0322, 0.4257, 0.4333], ["N", 0.2651, 0.657, 0.2354], ["Sn", 0.6491, 0.9102, 0.8208], ["N", 0.4691, 0.4698, 0.7727], ["Nb", 0.5002, 0.4505, 0.1316], ["N", 0.2247, 0.039, 0.8542], ["O", 0.579, 0.9541, 0.4108], ["Nb", 0.8213, 0.2606, 0.4852], ["N", 0.9548, 0.1778, 0.493], ["O", 0.1241, 0.2719, 0.2479], ["O", 0.1176, 0.6372, 0.7931], ["Sn", 0.7341, 0.9745, 0.1667], ["Sn", 0.2263, 0.5583, 0.0921], ["Nb", 0.1511, 0.3876, 0.3368], ["Nb", 0.8284, 0.6606, 0.2683], ["N", 0.5347, 0.5853, 0.095], ["O", 0.2178, 0.8293, 0.8124], ["O", 0.063, 0.532, 0.6006], ["Sn", 0.6295, 0.7019, 0.037], ["N", 0.8384, 0.4108, 0.5635], ["Sn", 0.9031, 0.5583, 0.5224], ["Sn", 0.0179, 0.522, 0.857], ["O", 0.9597, 0.6523, 0.3959], ["O", 0.2386, 0.7234, 0.0282], ["O", 0.6984, 0.1552, 0.4651], ["O", 0.8687, 0.8975, 0.2365], ["O", 0.1204, 0.834, 0.2707], ["O", 0.2461, 0.4011, 0.6545], ["O", 0.7977, 0.6996, 0.0917], ["O", 0.0694, 0.5741, 0.0165], ["Sn", 0.2631, 0.8196, 0.169], ["Nb", 0.5581, 0.3479, 0.8403], ["O", 0.8155, 0.3062, 0.3393], ["O", 0.8828, 0.6981, 0.6186], ["O", 0.8579, 0.9867, 0.6171], ["O", 0.8855, 0.5244, 0.7336], ["O", 0.7036, 0.391, 0.7962], ["Sn", 0.1109, 0.1017, 0.4289], ["O", 0.7701, 0.9967, 0.9064], ["Nb", 0.3091, 0.4335, 0.8013], ["Sn", 0.7813, 0.373, 0.1966], ["N", 0.8045, 0.2238, 0.6551], ["O", 0.7914, 0.8225, 0.765], ["O", 0.1805, 0.9563, 0.1035], ["O", 0.6172, 0.999, 0.6701], ["O", 0.4794, 0.4861, 0.296], ["O", 0.907, 0.6541, 0.8931], ["O", 0.1476, 0.4049, 0.8545], ["Sn", 0.1652, 0.6557, 0.6257], ["O", 0.422, 0.7218, 0.8632], ["N", 0.4811, 0.7173, 0.405], ["Nb", 0.9244, 0.9976, 0.9111], ["N", 0.816, 0.5255, 0.2252], ["Sn", 0.1076, 0.6716, 0.3176], ["O", 0.4762, 0.1337, 0.5537], ["O", 0.2954, 0.4367, 0.3914], ["O", 0.0045, 0.9124, 0.7968], ["O", 0.8877, 0.2914, 0.1038], ["O", 0.1215, 0.5066, 0.2421], ["Sn", 0.0162, 0.9372, 0.1708], ["Nb", 0.6063, 0.0558, 0.5241], ["Sn", 0.0206, 0.1949, 0.1361], ["Nb", 0.1826, 0.9521, 0.7072], ["O", 0.3104, 0.6262, 0.7089], ["Nb", 0.9351, 0.1162, 0.6574], ["N", 0.6786, 0.7556, 0.263], ["O", 0.0955, 0.8104, 0.6183], ["O", 0.5449, 0.3647, 0.9897], ["N", 0.6587, 0.6438, 0.8821], ["O", 0.7554, 0.6147, 0.4314], ["O", 0.308, 0.9537, 0.6359], ["Nb", 0.9477, 0.7081, 0.0379], ["O", 0.2909, 0.5409, 0.9256], ["Sn", 0.5991, 0.6286, 0.4965], ["N", 0.3839, 0.1097, 0.3209], ["N", 0.4034, 0.8717, 0.2322]]}, "run_times": ["r²SCAN and HSE06 on the channel's crystal in our DFT code (8 atoms): 26 s on 16 vCPUs (Intel Xeon).", "melt, quench and vibrations of the glass with PET-MAD, 6 runs (108 atoms): 4,852 to 5,040 s each on 4 vCPUs (AMD EPYC).", "r²SCAN relaxation of the glass in our DFT code, 5 runs (108 atoms): 619 to 843 s each on 16 vCPUs (AMD EPYC, Intel Xeon).", "levels of the glass in our DFT code, once with HSE06 and twice with dielectric-dependent PBE0, 5 runs (108 atoms): 309 to 1,122 s each on 16 vCPUs (AMD EPYC, Intel Xeon).", "r²SCAN relaxation of the glass in our DFT code, with no result: 568 s on 16 vCPUs (AMD EPYC).", "melt and quench of the insulator on the channel with PET-MAD, 10 runs (224 atoms): 521 to 1,847 s each on 16 vCPUs (AMD EPYC, Intel Xeon).", "r²SCAN relaxation of the stack in our DFT code, 10 runs (224 atoms): 160 to 383 s each on 16 vCPUs (AMD EPYC, Intel Xeon)."]}